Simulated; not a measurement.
{"formula": "Ce5P4S", "space_group": "Immm", "property": "magnetic ground state among collinear orders", "method": {"name": "r²SCAN", "program": "dft", "known_error": "On compounds of Ce, Yb and the actinides in our tests, it told rightly whether a magnet has a net moment or is an antiferromagnet in 29 of 41, and gave moments to 30 of 43 that have no magnetic order. Its competing phases and elements may have used any of our builds. Put on one zero, their energies agreed within 0.13 meV per atom in nine of ten, but about one magnetic run in fifty ended in another state."}, "notes": ["The moments are spins alone, and a site's is that within a sphere whose radius is about 0.4 of its atom's shortest bond.", "A label such as Ce1 counts that element's sites, in the structure's order.", "The polarisation is averaged over about 0.1 eV.", "r²SCAN leaves the 4f electron of trivalent Ce at the Fermi level, which can make an insulator a metal. A partly filled 4f shell has several states in r²SCAN, and a calculation can end in one that is up to 0.1 eV per atom above the lowest.", "r²SCAN can give a metal moments that are too large, or that the real one lacks, and can choose the wrong order.", "The moment on Ce is the spin alone, without the orbital moment, which opposes the spin and is usually larger."], "caution": "Some of these results are doubtful; see the notes after them.", "structure": {"cell": {"a": 4.188, "b": 5.917, "c": 20.939}, "sites": [["Ce", "2a", 0, 0, 0], ["Ce", "4i", 0, 0, 0.2001], ["Ce", "4i", 0, 0, 0.3978], ["P", "4j", 0.5, 0, 0.0989], ["P", "4j", 0.5, 0, 0.3006], ["S", "2d", 0.5, 0, 0.5]], "relaxed_in": "r²SCAN", "starting_structure": "a calculated one from the Alexandria database"}, "values": {"magnetic_order": "ferromagnetic", "kind_of_order_is_decided_in_this_method": false, "net_moment_μB_per_formula_unit": 5.03, "magnetisation_T": 0.23, "site_moments_μB": {"Ce1": 0.97, "Ce2": 0.91, "Ce3": 0.97}, "spin_polarisation_at_fermi_level_percent": 54, "list_of_orders": [{"order": "spins opposed in none of the Ce2–Ce3 pairs at 4.14 Å, half at 4.16 Å, none of the Ce1–Ce2 pairs at 4.19 Å, all of the Ce1–Ce1 pairs at 5.92 Å and none of the Ce3–Ce3 pairs at 5.99 Å", "energy_meV_per_magnetic_atom": -36}, {"order": "spins opposed in all of the Ce2–Ce3 pairs at 4.14 Å, none at 4.16 Å, all of the Ce1–Ce2 pairs at 4.19 Å, none of the Ce1–Ce1 pairs at 5.92 Å and none of the Ce3–Ce3 pairs at 5.99 Å", "energy_meV_per_magnetic_atom": -0.8}, {"order": "spins opposed in none of the Ce2–Ce3 pairs at 4.14 Å, half at 4.16 Å, all of the Ce1–Ce2 pairs at 4.19 Å, none of the Ce1–Ce1 pairs at 5.92 Å and none of the Ce3–Ce3 pairs at 5.99 Å", "energy_meV_per_magnetic_atom": -0.7}, {"order": "spins opposed in none of the Ce2–Ce3 pairs at 4.14 Å, half at 4.16 Å, none of the Ce1–Ce2 pairs at 4.19 Å, all of the Ce1–Ce1 pairs at 5.92 Å and all of the Ce3–Ce3 pairs at 5.99 Å", "energy_meV_per_magnetic_atom": -0.6}, {"order": "parallel spins", "energy_meV_per_magnetic_atom": 0}]}, "ground_state": {"method": "r²SCAN", "program": "dft", "energy_above_hull_meV_per_atom": 3}, "notes_on_the_results": {"notes": ["By their coarse meshes of k-points, the list's energies can be several meV off.", "The magnetic order is undecided, since the lowest states are too close to rank with confidence. One of them has opposed spins and no net moment, and the values are for another. The pairs that S bridges at over 140° are Ce–S–Ce at 5.92 Å (180°) and 5.99 Å (180°).", "This is the lowest state found from 28 collinear starts. The list's distances and energies, per Ce, are from rougher runs with fewer k-points, on the structure relaxed from parallel spins. With the two compared states relaxed and with the full k-points, the best other state (spins opposed in all of the Ce2–Ce3 pairs at 4.14 Å, half at 4.16 Å, none of Ce1–Ce2 at 4.19 Å, all of Ce1–Ce1 at 5.92 Å and none of Ce3–Ce3 at 5.99 Å) lies 1.0 meV per Ce higher. The list leaves out further states, from −0.7 up.", "The rougher runs and the final ones disagree by far more than their k-points explain, so they probably reached different fillings of the orbitals. So the differences from parallel spins in the list aren't couplings of the spins, and the order is in doubt."]}}